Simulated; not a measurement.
{"formula": "PrMg3", "space_group": "Fm-3m", "property": "Bader charges", "method": {"name": "r²SCAN, with Bader's analysis of the density", "program": "our DFT code", "known_error": "In our tests on ten compounds of lanthanides with 4f in the core, our DFT code's charge on the lanthanide was 0.03 to 0.08 e higher than VASP's, and no other element's differed by more."}, "notes": ["Sites are numbered by element in the order of the structure's list, and are given only where an element's atoms differ by 0.05 e or more.", "A Bader charge is not an oxidation state: in a salt it's usually smaller, and in an alloy it also counts how the atoms share the space.", "Our own script averages the atoms' charges, and gives any maximum of the density on a bond between two like atoms of a non-metal or metalloid to those atoms.", "Electrons between the atoms, as in an electride, count as an atom's unless the density has a maximum there.", "The remaining notes are on the crystal's structure and ground state.", "Pr is calculated as trivalent, with its 4f electrons held in the core, so their moment and levels are left out. Its PAW file is pslibrary's, regenerated with an added f projector that was set by agreement with VASP."], "caution": "The crystal's structure or ground state is in some doubt; see the notes after the results.", "structure": {"cell": {"a": 7.433}, "sites": [["Pr", "4a", 0, 0, 0], ["Mg", "4b", 0.5, 0.5, 0.5], ["Mg", "8c", 0.25, 0.25, 0.25]], "relaxed_in": "r²SCAN", "starting_structure": "a measured one from the Crystallography Open Database"}, "values": {"mean_charges_e": {"Pr": 0.52, "Mg": -0.17}, "charges_of_unlike_sites_e": {"Mg1": 0.98, "Mg2": -0.75}, "mean_basin_volumes_Å3": {"Pr": 30.6, "Mg": 24.0}}, "ground_state": {"method": "r²SCAN", "program": "our DFT code", "energy_above_hull_meV_per_atom": 0, "magnetic_order_without_4f_moments": "none"}, "notes_on_the_results": {"notes": ["The remaining notes are on the crystal's structure and ground state.", "Learned potentials relaxed some other structures of this formula and put them higher, and DFT didn't calculate them, so one may still be lower."]}, "run_times": {"this_property": ["Our DFT code, r²SCAN single point with Bader charges (4 atoms, 13×13×13 k-mesh): 9 s on 4 vCPUs (AMD EPYC)."]}}